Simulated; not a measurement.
{"material": "amorphous Si₇₉B₂₁ oxide", "family": "silicate glasses and oxynitrides", "design": {"base": "Si", "second": "B", "second_percent": 21, "third": null, "third_percent": 0, "fourth": null, "fourth_percent": 0, "nitrogen": 0}, "nominal_atomic_percent": {"B": 7.25, "O": 65.46, "Si": 27.29}, "method": "One cell of this glass, which learned potentials quenched from the melt and DFT then relaxed. One cell's values scatter about the glass's. Springs kept the hot anions from pairing. So fast a quench leaves more disorder than a real glass has, and the composition may really crystallise or unmix. VASP then calculated the cells in r²SCAN+rVV10 at one k-point, without spin. A cell counts as relaxed if no force is over 0.15 eV/Å. A learned potential proposes how the ions follow a strain or a field, and directions in which it slides are pinned. That can leave one cell's modulus a fifth too high. The moduli are Voigt's averages, an upper bound. Neighbours are counted within 1.32 times the cation's usual distance to its three nearest anions, and their means are over the cations. The mean bond length averages each kind of bond's median. The formation energy is from the elements' crystals and molecules, whose runs had their own cutoff and k-meshes, with no correction. The electrons' responses are plain r²SCAN's. The spectrum is of independent electrons on a finer mesh, with the empty bands raised by HSE06's shift. Tauc's line is fitted where α is 30,000 to 200,000 per cm, and no gap is given where it ends well below the cells' lowest transitions. The index is at 633 nm, from ε∞ in a finite field, with that spectrum's dispersion.", "check_against_measurements": {"summary": "Against measurements on dense films and bulk glasses of oxides and oxynitrides, this method's mean error, and its root-mean-square error in a change, were: density 1% low and 5% (45 cases); Young's modulus 18% low and 21% (29 cases); index 1% high and 3% (34 cases); dielectric constant κ 3% low and 37% (76 cases); Tauc gap 13% low and 23% (31 cases, and 1 with no value). Over amorphous materials of all sorts, they were 1% high and 2% for 50 bond lengths, and 1% high and 13% for 53 coordination numbers. No formation energy or thermal conductivity was compared.", "properties": {"density": {"bar": "met", "least_change_taken_as_resolved": "12%"}, "Young's modulus": {"bar": "missed, with an error in a change of 21% (23% among films), against a bar of 11% and 64% for predicting no change", "least_change_taken_as_resolved": "26%"}, "refractive index": {"bar": "missed, with an error in a change of 4.1% among films, against a bar of 3.5% and 19% for predicting no change", "least_change_taken_as_resolved": "7%"}, "dielectric constant κ": {"bar": "missed, with an error in a change of 37% (45% among films), against a bar of 15% and 90% for predicting no change", "least_change_taken_as_resolved": "45%"}, "Tauc gap": {"bar": "missed, with an error in a change of 23%, against a bar of 9% and 39% for predicting no change", "least_change_taken_as_resolved": "26%"}, "mean bond length": {"bar": "missed, with an error in a change of 2.7% among films, against a bar of 2% and 22% for predicting no change", "least_change_taken_as_resolved": "4%"}, "mean coordination number": {"bar": "missed, with an error in a change of 13% (15% among films), against a bar of 10% and 69% for predicting no change", "least_change_taken_as_resolved": "17%"}}}, "caution": "Some of these results are doubtful; see the notes after them.", "atoms_in_the_cell": {"B": 6, "O": 63, "Si": 27}, "density_g_per_cm3": 2.324, "youngs_modulus_gpa": 58.674, "mean_coordination": 3.788, "mean_bond_length_angstrom": 1.587, "formation_energy_ev_per_atom": -2.887, "static_dielectric_constant": 3.965, "refractive_index": 1.495, "tauc_gap_ev": 8.059, "bulk_modulus_gpa": 28.531, "shear_modulus_gpa": 25.351, "electronic_dielectric_constant": 2.211, "hse06_gap_between_levels_at_gamma_ev": 7.275, "failures": [], "structure_from_the_learned_potential": {"cubic_cell_side_angstrom": 11.025, "positions_angstrom": {"B": [[2.605, 9.394, 5.561], [5.006, 0.042, 7.733], [2.795, 0.464, 0.881], [2.093, 5.822, 3.598], [8.42, 7.91, 3.998], [6.464, 9.459, 8.998]], "O": [[1.568, 0.826, 7.711], [4.931, 7.482, 8.2], [1.815, 4.561, 4.033], [8.049, 0.218, 5.765], [2.839, 8.723, 4.401], [2.932, 10.277, 0.194], [5.099, 8.397, 3.242], [5.591, 8.542, 5.83], [7.598, 8.971, 4.114], [8.841, 2.374, 7.029], [10.319, 6.457, 10.762], [0.521, 6.694, 8.45], [1.367, 5.01, 10.237], [2.368, 3.572, 1.169], [3.922, 6.477, 6.02], [5.341, 10.191, 8.643], [9.308, 0.148, 8.107], [9.496, 5.639, 2.096], [10.642, 0.748, 5.901], [4.92, 3.811, 1.302], [10.244, 8.868, 7.789], [1.846, 10.502, 5.498], [8.127, 7.437, 0.683], [6.53, 8.999, 10.278], [10.982, 2.635, 8.447], [1.068, 6.738, 3.458], [10.079, 5.502, 4.584], [1.736, 7.685, 10.564], [7.783, 1.987, 0.987], [6.33, 3.263, 10.232], [5.116, 4.909, 7.674], [6.667, 2.281, 4.995], [7.236, 6.228, 8.359], [9.792, 8.064, 4.031], [8.017, 0.814, 3.226], [7.79, 10.179, 1.201], [1.931, 2.312, 9.944], [3.373, 3.848, 5.972], [0.489, 7.389, 5.922], [1.538, 0.828, 1.311], [5.577, 4.675, 4.988], [3.83, 1.325, 1.178], [3.762, 3.961, 9.983], [1.703, 2.089, 5.222], [4.657, 0.875, 6.914], [3.353, 6.295, 3.322], [9.954, 0.585, 1.381], [9.139, 9.366, 10.15], [2.857, 8.322, 1.797], [5.488, 5.749, 10.246], [5.868, 10.773, 4.358], [7.931, 4.099, 3.705], [8.274, 4.669, 0.146], [9.264, 6.709, 6.894], [8.763, 2.474, 9.733], [9.278, 4.608, 8.341], [3.169, 8.94, 6.743], [7.85, 6.678, 3.846], [0.531, 9.516, 0.879], [7.726, 4.604, 6.246], [3.58, 2.763, 3.433], [0.243, 0.404, 10.056], [7.517, 9.336, 8.133]], "Si": [[5.659, 6.09, 8.664], [4.394, 7.871, 6.702], [10.671, 7.395, 7.304], [8.837, 5.414, 3.545], [3.681, 2.845, 1.823], [3.539, 7.926, 3.189], [0.745, 6.488, 10.041], [6.971, 3.864, 5.004], [10.876, 6.926, 4.498], [4.504, 4.965, 6.167], [9.44, 3.018, 8.385], [2.626, 3.281, 4.655], [2.024, 8.926, 0.572], [2.288, 3.742, 10.579], [8.329, 5.517, 7.414], [7.814, 3.121, 10.854], [9.225, 0.848, 6.647], [9.071, 9.651, 8.556], [0.912, 1.482, 9.034], [9.024, 6.05, 0.609], [0.251, 0.08, 0.637], [7.114, 0.781, 4.564], [6.004, 9.146, 4.374], [1.222, 0.821, 6.113], [8.365, 0.625, 1.674], [5.141, 4.22, 10.75], [7.912, 8.959, 0.128]]}}, "structure_relaxed_by_dft": {"cubic_cell_side_angstrom": 10.938, "positions_angstrom": {"B": [[2.582, 9.305, 5.481], [4.942, 0.086, 7.607], [2.786, 0.431, 0.872], [2.114, 5.741, 3.548], [8.387, 7.878, 3.947], [6.417, 9.39, 8.897]], "O": [[1.531, 0.719, 7.641], [4.907, 7.469, 8.159], [1.81, 4.498, 4.01], [7.888, 0.223, 5.779], [2.887, 8.617, 4.348], [2.903, 10.174, 0.153], [5.128, 8.291, 3.167], [5.556, 8.453, 5.772], [7.571, 8.942, 4.087], [8.778, 2.389, 6.959], [10.18, 6.44, 10.612], [0.555, 6.589, 8.33], [1.268, 4.906, 10.181], [2.348, 3.512, 1.19], [3.823, 6.431, 6.018], [5.346, 10.184, 8.516], [9.196, 0.167, 8.081], [9.457, 5.59, 2.062], [10.502, 0.687, 5.843], [4.902, 3.769, 1.309], [10.243, 8.829, 7.789], [1.778, 10.375, 5.366], [8.017, 7.386, 0.717], [6.442, 8.951, 10.189], [0.002, 2.6, 8.365], [1.106, 6.677, 3.381], [10.039, 5.475, 4.552], [1.72, 7.583, 10.447], [7.691, 1.972, 0.976], [6.256, 3.232, 10.1], [5.095, 4.893, 7.643], [6.548, 2.3, 4.989], [7.214, 6.208, 8.346], [9.76, 8.03, 3.941], [7.935, 0.858, 3.249], [7.668, 10.109, 1.244], [1.958, 2.235, 9.871], [3.348, 3.787, 5.969], [0.536, 7.389, 5.841], [1.535, 0.789, 1.338], [5.512, 4.702, 4.947], [3.831, 1.283, 1.166], [3.705, 3.981, 9.912], [1.653, 2.05, 5.197], [4.524, 0.886, 6.786], [3.386, 6.19, 3.277], [9.86, 0.565, 1.412], [9.048, 9.314, 10.118], [2.879, 8.208, 1.742], [5.45, 5.737, 10.212], [5.765, 10.693, 4.302], [7.872, 4.068, 3.678], [8.153, 4.65, 0.15], [9.201, 6.735, 6.817], [8.723, 2.487, 9.655], [9.274, 4.618, 8.256], [3.134, 8.906, 6.691], [7.812, 6.643, 3.814], [0.527, 9.394, 0.909], [7.66, 4.62, 6.205], [3.578, 2.694, 3.439], [0.227, 0.372, 10.001], [7.485, 9.194, 8.058]], "Si": [[5.633, 6.078, 8.631], [4.348, 7.825, 6.659], [10.634, 7.371, 7.226], [8.795, 5.372, 3.513], [3.673, 2.792, 1.831], [3.57, 7.82, 3.128], [0.712, 6.402, 9.93], [6.898, 3.874, 4.973], [10.839, 6.899, 4.424], [4.449, 4.936, 6.149], [9.408, 3.025, 8.307], [2.607, 3.22, 4.647], [2.014, 8.814, 0.545], [2.247, 3.681, 10.512], [8.293, 5.528, 7.358], [7.732, 3.1, 10.754], [9.103, 0.842, 6.61], [9.016, 9.571, 8.519], [0.92, 1.418, 8.963], [8.926, 6.017, 0.598], [0.239, 0.047, 0.669], [6.991, 0.802, 4.556], [5.971, 9.072, 4.322], [1.172, 0.758, 6.044], [8.269, 0.632, 1.7], [5.095, 4.199, 10.673], [7.801, 8.903, 0.161]]}}, "notes_on_the_results": {"known_limit": "Over the 6 cells of amorphous Si₇₉B₂₁ oxide, 3 of the 44 B atoms have only two neighbours. The learned potential's fast quench often leaves such atoms, so boron's coordination here, and the properties that depend on it, needn't be a real glass's."}, "run_times": ["melt and quench on the learned potential PET-MAD-S 1.6 (with VASP's single points, to correct its pressure), 6 runs (96 to 104 atoms): 4,156 to 9,091 s each on 4 vCPUs (AMD EPYC, Intel Xeon).", "r²SCAN+rVV10 relaxation in VASP, 6 runs (96 to 104 atoms): 273 to 1,172 s each on 16 vCPUs (AMD EPYC, Intel Xeon).", "r²SCAN response to a field in VASP, 4 runs (96 to 101 atoms): 721 to 2,018 s each on 16 vCPUs (AMD EPYC, Intel Xeon).", "r²SCAN response to a field in VASP (again, by damped steps, as the Born charges had missed their sum rule), 3 runs (96 to 101 atoms): 879 to 1,903 s each on 16 vCPUs (AMD EPYC, Intel Xeon).", "r²SCAN+rVV10 force constants in VASP, 4 runs (96 to 101 atoms): 388 to 584 s each on 16 vCPUs (AMD EPYC, Intel Xeon).", "r²SCAN+rVV10 elastic constants in VASP, 6 runs (96 to 104 atoms): 499 to 1,132 s each on 16 vCPUs (AMD EPYC, Intel Xeon).", "HSE06 levels in VASP, 4 runs (96 to 101 atoms): 123 to 170 s each on 16 vCPUs (AMD EPYC, Intel Xeon).", "r²SCAN optical spectrum in VASP, 4 runs (96 to 101 atoms): 398 to 609 s each on 16 vCPUs (AMD EPYC)."]}